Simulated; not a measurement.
{"step": "(CH3)2NNH2* → CH3N(CH2)NH2* + H*", "covered_by": "CH2CHCH2*, 3 in the cell, or 2.9 a nm²", "face": "Ir(111)", "about": "Part of a network of reactions for the thermal atomic layer deposition of Ir on itself. The slab was cut from the crystal at rev-vdW-DF2's lattice (a = 3.859 Å), and is 11.1 Å thick, with its lowest 67% of atoms held. In rev-vdW-DF2's tests of this slab with Cl, CO and an adatom, a finer k-mesh than the energies' moved an energy of adsorption by up to 0.02 eV (1.0%), a wider cell (where the site was the same) by 0.05 eV (2.3%), and more held layers by 0.06 eV (2.9%), where the percentages are of those energies' mean size.", "method": "Plane-wave PAW DFT in our DFT code. rev-vdW-DF2 made the structures and vibrations, from starts that learned potentials proposed, and r²SCAN+rVV10, optB88-vdW and RPBE are single points on those structures. optB88-vdW is close kin to rev-vdW-DF2, so their agreement shows little. RPBE has no dispersion, so it binds large fragments too weakly, to the slab and to each other. A star marks what is adsorbed. Energies are electronic, with no zero-point energy unless they say so. PET-MAD ran with D3 dispersion. The slab is Ir96, with its lowest 64 atoms held, in a cell of 1.03 nm² by 27.5 Å, with a dipole correction. Its k-mesh is 2×2 shifted for structures and 3×3 shifted for energies, which are extrapolated from a Gaussian smearing of 0.2 eV. Each energy had a search for lower electronic states. rev-vdW-DF2's also tested for a magnet, and the other methods have spin only where it found one. In a bond or a structure the slab's atoms are marked (s) and the layer's (l), and z is from the slab's highest atom under the layer alone. Atoms count as bonded within 1.22 times the sum of their covalent radii plus 0.1 Å, and hollows of different stacking aren't told apart. Wavenumbers are with the slab held still, so by the reduced mass the stretch of a bond to one of its atoms is too low, by up to about half where that atom is much the lighter. The layer is held still too, so the stretch of a heavy atom's bond to one of its light atoms can be several times too low. The layer's copies are spectators, and whatever the equation names is added to them. Every structure has that same count, which stay whole on the slab but are arranged anew, and its energy is taken against the layer alone, as its own search arranged it, which needn't be the lowest way. What is added can squeeze the spectators into the rest of a small cell, which can cost more than on a wide face at this coverage. Only a metal atom that is added, bare or in a complex, may bond to spectators, and not if one of its ligands is their like. Any other bond to one counts as another species, and so as another step. Whether such a layer would form, or last at a process's temperature, isn't tested here. Each reactant and product is at its lowest found, in a cell of its own with the whole layer.", "the_layer_alone_in_rev-vdW-DF2": {"copies_by_their_bonds": {"C to 1 Ir (×3)": 3}}, "search": "The learned potential PET-MAD began 18 scans and 40 guesses with the bonds half made, tried tops in 64 further arrangements of the spectators, and refined the lowest. DFT tried 3 of its lowest paths, and a lower one may exist. Moves between sites, of the spectators too, are taken to be faster than the step.", "known_errors": ["Against 15 barriers of small molecules on Ru, Rh, Ir and NiAl, derived from measurements (three are those of functionals that match molecular beams, one of them RPBE), the mean absolute error was 0.41 eV (46% of the mean size) in rev-vdW-DF2, 0.50 (55%) in r²SCAN+rVV10, 0.35 (39%) in optB88-vdW and 0.16 (18%) in RPBE. On average rev-vdW-DF2 put the 7 from the gas 0.56 eV (77%) too low, the 5 splittings on the surface 0.29 eV (31%) too low and the 3 recombinations 0.28 eV (22%) too high. In rev-vdW-DF2, 29 differences between them of over 0.2 eV (0.87 on average) were 58% off, and 86% had the right sign. So rev-vdW-DF2 missed our pass mark (0.2 eV and 25%, with differences under 50% off and 85% right in sign). RPBE met it. Trends between faces are barely tested. No measured case had a halogen, a precursor or a large ligand, or was on Mo or a silicide.", "That check is of clean faces. Among spectators only two values were checked, water's binding among O on Ru and CO's barrier to burning among O on Rh (with 0.44 of a layer, against the measured 0.5), and the mean absolute error was 0.18 eV (20% of the mean size) in rev-vdW-DF2, 0.33 (37%) in r²SCAN+rVV10, 0.18 (21%) in optB88-vdW and 0.27 (30%) in RPBE. These are too few for a pass.", "A lower arrangement may exist. A fragment that is no step's reactant has seldom had such a start.", "Of 161 random states and tops on covered faces, a search twice as long from another seed found one lower by over 0.1 eV for 29 (18%), by 1.12 eV at most, and only a higher one for 25. It found one for 1 of the 2 that had none.", "In 14 random cases with no spin in the narrower cells, VASP's r²SCAN+rVV10 gave the saddles' heights over their two ends within 0.008 eV of this program's on average (1.0% of their mean size), and 0.04 eV at worst."], "outcome": "The top is a saddle that was converged on DFT's forces, with a negative curvature along its mode. DFT relaxations from its two sides gave the structures before and after it. Those could stop at 0.05 eV/Å, so either may be a shelf and no true minimum.", "top_above_the_reactants_eV": {"covered": {"rev-vdW-DF2": 0.58, "r²SCAN+rVV10": 0.61, "optB88-vdW": 0.68}, "clean": {"rev-vdW-DF2": 0.74, "r²SCAN+rVV10": 0.77, "optB88-vdW": 0.8, "RPBE": 0.68}}, "top_above_the_free_molecule_eV": {"covered": {"rev-vdW-DF2": -0.52, "r²SCAN+rVV10": -0.76, "optB88-vdW": -0.38, "RPBE": 1.53, "range": "2.29 eV, 287% of their mean size (0.38 eV without RPBE)", "signs": "differ, but only by RPBE's"}, "clean": {"rev-vdW-DF2": -1.11, "r²SCAN+rVV10": -1.43, "optB88-vdW": -1.03, "RPBE": 0.22}}, "rise_of_the_top_from_the_clean_face_eV": {"rev-vdW-DF2": 0.58, "r²SCAN+rVV10": 0.66, "optB88-vdW": 0.65, "RPBE": 1.32, "range": "0.74 eV, 92% of their mean size (0.08 eV without RPBE)", "signs": "agree"}, "rates": {"about": "By transition-state theory, at kT/h over the highest in free energy of the top and the two sides, with no tunnelling, diffusion or count of equivalent paths. Where two fragments meet, a constant is per site, and is to be multiplied by both coverages. The adsorbate's atoms vibrate harmonically on a rigid slab, with imaginary modes and those under 50 cm⁻¹ raised to that, which understates the entropy of what is loosely bound. They leave out the layer's own vibrations and the entropy of its arrangements. The products apart have no energy here, so no rise to them is counted.", "°C": [200, 300, 400], "forward": {"rev-vdW-DF2_zero_point_change_to_the_top_eV": -0.16, "rev-vdW-DF2_prefactor_over_the_top_at_300_°C_per_s": "1.2e+13", "log10_rate_constant_per_s": {"rev-vdW-DF2": [8.5, 9.4, 10.0], "r²SCAN+rVV10": [8.2, 9.1, 9.8], "optB88-vdW": [7.4, 8.5, 9.2], "RPBE": [7.6, 8.6, 9.3], "range": [1.1, 0.9, 0.8], "range_without_RPBE": [1.1, 0.9, 0.8]}}, "from_the_gas": {"about": "Of an ideal gas that is trapped at every collision, and then either leaves or takes this step, on 15 sites a nm². It assumes a free way to where the path begins, which may be a ready hole in the layer, so the real chance may be orders of magnitude lower.", "collisions_per_site_and_s_at_10_Pa": [10000.0, 9500.0, 8700.0], "log10_chance_per_collision_if_the_way_in_is_free": {"rev-vdW-DF2": [0.0, -0.3, -0.7], "r²SCAN+rVV10": [0.0, 0.0, 0.0], "optB88-vdW": [-0.6, -1.2, -1.7], "RPBE": [-20.8, -18.0, -16.0], "range": [20.8, 18.0, 16.0], "range_without_RPBE": [0.6, 1.2, 1.7]}}}, "in_rev-vdW-DF2": {"apart": {"(CH3)2NNH2*": "N to 1 Ir (×2)", "H*": "H to 1 Ir"}, "along_the_path": {"before": {"eV_against_the_top_on_the_structures_mesh": -0.65, "parting_C6–H9_Å": 1.12, "bonded": "N to 1 Ir"}, "top": {"eV_against_the_top_on_the_structures_mesh": 0.0, "parting_C6–H9_Å": 1.53, "bonded": "C to 1 Ir; H to 1 Ir; N to 1 Ir"}, "after": {"eV_against_the_top_on_the_structures_mesh": -0.55, "parting_C6–H9_Å": 2.33, "bonded": "C to 1 Ir; H to 2 Ir; N to 1 Ir"}}, "at_the_top": {"bonds_to_the_slab_Å": {"C6–Ir(s)": [2.4], "H9–Ir(s)": [1.64], "N10–Ir(s)": [2.17]}, "own_bonds_Å": {"C1–N5": 1.45, "N5–C6": 1.42, "N5–N10": 1.44}, "bader_charge_e": 0.29, "bader_charges_e": {"C1": 0.32, "N5": -0.7, "C6": 0.28, "N10": -0.64}, "work_function_eV": {"the_layer_alone": 4.14, "with_it": 3.82}, "wavenumbers_cm-1": "811i 82 106 136 164 214 281 317 392 417 454 560 625 760 802 979 1023 1070 1108 1131 1145 1252 1359 1373 1394 1409 1417 1554 1966 2665 2968 2973 3032 3058 3288 3356", "to_the_nearest_spectators_Å": ["H11–H(l) 1.87", "H7–H(l) 1.90", "H12–H(l) 1.95"], "structure_Å": "C1 0.00 0.00 3.01; H2 -0.69 0.69 3.53; H3 0.18 -0.88 3.64; H4 -0.48 -0.34 2.05; N5 1.27 0.66 2.77; C6 2.33 -0.14 2.28; H7 3.26 0.44 2.19; H8 2.49 -0.98 2.96; H9 1.89 -1.23 1.31; N10 1.11 1.87 2.00; H11 0.29 2.36 2.36; H12 1.93 2.47 2.21; Ir(s) 2.33 -0.49 -0.09; Ir(s) 0.99 1.88 -0.17; H(l) -0.75 3.91 2.51; H(l) 5.04 -0.15 2.52; H(l) 2.39 4.32 2.57"}}, "notes": ["In RPBE the reactant lies above the free molecule at this structure, so barriers and rates from that state mean little there."], "doubts": ["The barrier to getting through the layer from the gas has no estimate here, and may be what limits this step."], "run_times": ["a search for a fragment's layers with the learned potential PET-MAD (152 atoms): 3,305 s on 16 vCPUs (AMD EPYC).", "anneals by molecular dynamics, and relaxations with a learned potential, and not DFT (120 atoms): 92 s on one shared H100.", "relaxations with a learned potential, and not DFT (120 atoms): 2 s on one shared H100.", "rev-vdW-DF2 relaxation of a slab in our DFT code, 5 runs (120 atoms): 122 to 379 s each on 16 vCPUs (AMD EPYC, Intel Xeon).", "rev-vdW-DF2 single point on a slab in our DFT code, with a search for lower electronic states, 4 runs (120 to 132 atoms): 62 to 830 s each on 16 vCPUs (AMD EPYC).", "a search for a fragment's poses with the learned potential PET-MAD (108 atoms): 702 s on 16 vCPUs (AMD EPYC).", "a search for a step's saddles with the learned potential PET-MAD, 2 runs (108 to 132 atoms): 642 to 1,488 s each on 16 vCPUs (AMD EPYC).", "a search for a fragment's poses among spectators with the learned potential PET-MAD (132 atoms): 608 s on 16 vCPUs (AMD EPYC).", "rev-vdW-DF2 search for a saddle and its ends in our DFT code, with the learned potential PET-MAD choosing the steps (132 atoms): 1,195 s on 16 vCPUs (AMD EPYC).", "r²SCAN+rVV10 single point on a slab in our DFT code, with a search for lower electronic states, 2 runs (120 to 132 atoms): 332 to 465 s each on 16 vCPUs (AMD EPYC, Intel Xeon).", "optB88-vdW single point on a slab in our DFT code, with a search for lower electronic states, 2 runs (120 to 132 atoms): 81 to 116 s each on 16 vCPUs (AMD EPYC, Intel Xeon).", "RPBE single point on a slab in our DFT code, with a search for lower electronic states, 2 runs (120 to 132 atoms): 95 to 123 s each on 16 vCPUs (AMD EPYC, Intel Xeon).", "rev-vdW-DF2 force constants of an adsorbate by finite differences in our DFT code, 2 runs (132 atoms): 838 to 857 s each on 16 vCPUs (AMD EPYC)."]}